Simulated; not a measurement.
{"series": "Ir(EtCp)(cod)* → Ir(cyclo[CH2CH2CHCHCH2CHCHCH])(EtCp)* + H* (EtCp is ethylcyclopentadienyl, C7H9) (cod is 1,5-cyclooctadiene, C8H12), on the clean faces of conductors", "what_changes": "the face", "about": "These values are gathered from the members' own records, and the series may have further members that aren't given here. A pair of members is compared in the methods that have both. The methods disagree on it if two put it in opposite orders, each by more than any stated margin, and it's otherwise too close to tell if one is within that margin. Signs are counted likewise. A percentage is null where the mean size is within the margin. Agreement between methods doesn't show that they're right.", "quantities": [{"quantity": "the reaction's energy, in eV", "methods_and_checks": ["Plane-wave PAW DFT. rev-vdW-DF2 made the structures and vibrations, from starts that learned potentials proposed, and r²SCAN+rVV10, optB88-vdW and RPBE are single points on those structures. optB88-vdW is close kin to rev-vdW-DF2, so their agreement shows little, and RPBE has no dispersion, so it binds large fragments too weakly. A star marks what is adsorbed. Each fragment is alone in its cell on a clean face, where a film that grows is crowded and rough. Energies are electronic, with no zero-point energy unless they say so. Against 9 binding energies of H, O and small molecules on Ru, Rh and Ir, derived from measurements, the mean absolute error was 0.33 eV (29% of the mean size) in rev-vdW-DF2, 0.49 (43%) in r²SCAN+rVV10, 0.33 (29%) in optB88-vdW and 0.29 (25%) in RPBE. In rev-vdW-DF2, all of them were too strong. RPBE's error is mostly that of NH₃ and two alkanes, which it binds too weakly or not at all. In rev-vdW-DF2, 7 differences between them of over 0.2 eV (0.61 on average) were 25% off, and 100% had the right sign. So rev-vdW-DF2 missed our pass mark (0.2 eV and 25%, with differences under 50% off and 85% right in sign). Trends between faces are barely tested. No measured case had a halogen, a precursor or a large ligand, or was on Mo or a compound. In all 26 whole reactions that were checked against tabulated enthalpies (of metal halides, carbonyls and RuO₄), all four methods put the way from the gaseous precursor to the film too far uphill, by a mean 1.6 to 1.9 eV a molecule (47% to 57% of the mean size). Their spread doesn't show this error, and how it's shared among the steps is unknown."], "members": [{"member": "Ir(100)", "note": "Ir(EtCp)(cod)* is taken as it lands from the gas, with no full bond from its Ir to the slab. A form with one may be much lower, and may be the one in which it lands on another face. Ir(cyclo[CH2CH2CHCHCH2CHCHCH])(EtCp)* has a ring that lies on the slab, and holds its Ir by only one carbon, so it's well on the way to splitting.", "rev-vdW-DF2": -3.32, "r²SCAN+rVV10": -3.85, "optB88-vdW": -3.06, "RPBE": -1.67}, {"member": "IrAl(110)", "note": "Ir(EtCp)(cod)* is taken as it lands from the gas, with no full bond from its Ir to the slab. A form with one may be much lower, and may be the one in which it lands on another face.", "rev-vdW-DF2": -1.5, "r²SCAN+rVV10": -1.84, "optB88-vdW": -1.13, "RPBE": 0.05}], "agreement": {"margin": 0.05, "all methods but RPBE": {"on_each_member's_sign": {"agree": 2, "disagree": 0}, "on_each_pair's_order": {"agree": 1, "disagree": 0}}, "all methods": {"on_each_member's_sign": {"agree": 1, "disagree": 0, "too_close_to_tell": 1}, "on_each_pair's_order": {"agree": 1, "disagree": 0}}, "r²SCAN+rVV10 against rev-vdW-DF2": {"on_each_member's_sign": {"agree": 2, "disagree": 0}, "on_each_pair's_order": {"agree": 1, "disagree": 0}, "mean_difference": -0.435, "mean_absolute_difference_as_percent_of_the_mean_size": 18.0, "mean_absolute_difference_in_changes_between_members_as_percent_of_their_mean_size": 10.4}, "optB88-vdW against rev-vdW-DF2": {"on_each_member's_sign": {"agree": 2, "disagree": 0}, "on_each_pair's_order": {"agree": 1, "disagree": 0}, "mean_difference": 0.315, "mean_absolute_difference_as_percent_of_the_mean_size": 13.1, "mean_absolute_difference_in_changes_between_members_as_percent_of_their_mean_size": 6.0}, "RPBE against rev-vdW-DF2": {"on_each_member's_sign": {"agree": 1, "disagree": 0, "too_close_to_tell": 1}, "on_each_pair's_order": {"agree": 1, "disagree": 0}, "mean_difference": 1.6, "mean_absolute_difference_as_percent_of_the_mean_size": 66.4, "mean_absolute_difference_in_changes_between_members_as_percent_of_their_mean_size": 5.5}}}, {"quantity": "the barrier, as the rise from the reactants to the highest of them, the top and the products, in eV", "methods_and_checks": ["Plane-wave PAW DFT. rev-vdW-DF2 made the structures and vibrations, from starts that learned potentials proposed, and r²SCAN+rVV10, optB88-vdW and RPBE are single points on those structures. optB88-vdW is close kin to rev-vdW-DF2, so their agreement shows little, and RPBE has no dispersion, so it binds large fragments too weakly. A star marks what is adsorbed. Each fragment is alone in its cell on a clean face, where a film that grows is crowded and rough. Energies are electronic, with no zero-point energy unless they say so. Against 15 barriers of small molecules on Ru, Rh, Ir and NiAl, derived from measurements (three are those of functionals that match molecular beams, one of them RPBE), the mean absolute error was 0.41 eV (46% of the mean size) in rev-vdW-DF2, 0.50 (55%) in r²SCAN+rVV10, 0.35 (39%) in optB88-vdW and 0.16 (18%) in RPBE. On average rev-vdW-DF2 put the 7 from the gas 0.56 eV (77%) too low, the 5 splittings on the surface 0.29 eV (31%) too low and the 3 recombinations 0.28 eV (22%) too high. In rev-vdW-DF2, 29 differences between them of over 0.2 eV (0.87 on average) were 58% off, and 86% had the right sign. So rev-vdW-DF2 missed our pass mark (0.2 eV and 25%, with differences under 50% off and 85% right in sign). RPBE met it. Trends between faces are barely tested. No measured case had a halogen, a precursor or a large ligand, or was on Mo or a silicide. In all 26 whole reactions that were checked against tabulated enthalpies (of metal halides, carbonyls and RuO₄), all four methods put the way from the gaseous precursor to the film too far uphill, by a mean 1.6 to 1.9 eV a molecule (47% to 57% of the mean size). Their spread doesn't show this error, and how it's shared among the steps is unknown."], "members": [{"member": "Ir(100)", "note": "Ir(EtCp)(cod)* is taken as it lands from the gas, with no full bond from its Ir to the slab. A form with one may be much lower, and may be the one in which it lands on another face. Ir(cyclo[CH2CH2CHCHCH2CHCHCH])(EtCp)* has a ring that lies on the slab, and holds its Ir by only one carbon, so it's well on the way to splitting.", "r²SCAN+rVV10": 0.46, "optB88-vdW": 0.57, "RPBE": 0.75}, {"member": "IrAl(110)", "note": "Ir(EtCp)(cod)* is taken as it lands from the gas, with no full bond from its Ir to the slab. A form with one may be much lower, and may be the one in which it lands on another face.", "rev-vdW-DF2": 0.48, "r²SCAN+rVV10": 0.39, "optB88-vdW": 0.6, "RPBE": 0.61}]}]}